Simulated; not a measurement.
{"formula": "Fe2Co2Ni2GaAl", "space_group": "P-4m2", "property": "plasma frequency and Fermi velocity", "method": {"name": "r²SCAN", "program": "The DFT code and BoltzTraP2 26.3.1", "known_error": "In our tests on 28 metals, its plasma frequencies missed the measured ones by 13% in the median and were mostly too high, most of all in the magnets Fe and FeSn, at 1.7 and 2.6 times the measured."}, "notes": ["BoltzTraP2 interpolated the bands from 486 irreducible k-points. The sums over the Fermi surface are at 300 K, without spin–orbit coupling. The plasma frequency is Drude's, unscreened. All electrons are taken to have one mean free path λ, which isn't calculated. Correlations that make electrons heavier are left out.", "These are the figures of the magnetic order that is given, and can change much with that order.", "The remaining notes are on the crystal's structure and ground state.", "r²SCAN puts the magnetic metals Cr, Fe and Co too low in energy beside many of their compounds, so one that has been made can seem unstable, most of all where that element is among its competing phases.", "r²SCAN can give a metal moments that are too large, or that the real one lacks, and can choose the wrong order."], "values": {"plasma_frequency_eV": 6.32, "rms_fermi_velocity_1e5_m_per_s": 6.33, "resistivity_times_mean_free_path_1e-16_ohm_m2": 10.7, "lowest_plasma_frequency_eV": 6.1, "highest_plasma_frequency_eV": 6.43, "resistivity_times_mean_free_path_along_best_axis_1e-16_ohm_m2": 10.4, "resistivity_times_mean_free_path_along_worst_axis_1e-16_ohm_m2": 11.3, "spin_polarisation_of_current_percent": 88}, "structure": {"cell": {"a": 4.044, "c": 5.737}, "sites": [["Fe", "1a", 0, 0, 0], ["Fe", "1c", 0.5, 0.5, 0.5], ["Co", "2g", 0, 0.5, 0.2503], ["Ni", "2g", 0, 0.5, 0.7493], ["Ga", "1b", 0.5, 0.5, 0], ["Al", "1d", 0, 0, 0.5]], "relaxed_in": "r²SCAN", "starting_structure": "a calculated one from the Open Quantum Materials Database"}, "ground_state": {"method": "r²SCAN", "program": "dft", "energy_above_hull_meV_per_atom": 61, "magnetic_order": "ferromagnetic"}, "notes_on_the_results": {"notes": ["The plasma frequency is 6.43 eV in the ab plane and 6.10 along c, with a root mean square of 6.32.", "The resistivity times λ is 10.4 × 10⁻¹⁶ Ω m² in the ab plane and 11.3 along c, with a harmonic mean of 10.7.", "The mean plasma frequency is 6.12 eV for the majority spin and 1.58 eV for the minority spin, which add in squares. In these sums the two spins have 0.14 and 0.31 states per eV and atom, with root-mean-square velocities of 10.9 and 1.91 × 10⁵ m/s. With one relaxation time, the current's spin polarisation is 88%, in favour of the majority spin."]}, "run_times": {"this_property": ["r²SCAN single point with band energies, 5 runs (8 atoms, 864 k-points, spin-polarised): from 15 s (bands at 205 k-points) to 38 s (bands at 320 k-points) on 16 vCPUs (AMD EPYC), summing to 2.2 min.", "BoltzTraP2, band interpolation and Boltzmann transport, 3 runs (8 atoms, 13 bands): from 30 s (90 irreducible k-points) to 34 s (486 irreducible k-points) on 4 vCPUs (Intel Xeon), summing to 97 s.", "Together these used 42 vCPU-minutes."]}}